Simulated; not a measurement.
{"formula": "Mg16IrAl12", "space_group": "R3m", "property": "relaxed structure and formation energy", "method": {"name": "r²SCAN", "program": "dft", "known_error": "On alloys and other crystals with few anions or none in our tests, it missed measured formation enthalpies by 0.05 eV per atom and volumes by 1.5% on average. Its competing phases and elements may have used any of our builds. Put on one zero, their energies agreed within 0.13 meV per atom in nine of ten, but about one magnetic run in fifty ended in another state."}, "notes": ["A learned potential took the relaxation's first steps, and DFT finished it. No distortion of lower symmetry was looked for, except any that an order of spins or orbitals brings, so the crystal may be unstable against one.", "The values with spin–orbit coupling rest on a further run, with no atom moved. All the others leave it out.", "The hull is built from a list of measured and predicted phases of these elements, in the same method. Most of those were relaxed by a learned potential and then loosely by DFT, which in a few left the potential's cell as it was.", "In our tests the cohesive energies of 22 transition metals missed by 0.4 eV per atom on average, and a compound carries its elements' errors in proportion.", "The states at the Fermi level are averaged over about 0.1 eV.", "A label such as Mg1 counts that element's sites, in the structure's order.", "The formation energy is relative to hcp Mg, fcc Ir and fcc Al.", "Our list of phases has no other structure of this formula, so none was compared.", "The relaxed crystal is itself among the listed phases, one from the Materials Project."], "structure": {"cell": {"a": 14.43, "c": 9.261}, "sites": [["Mg", "3a", 0, 0, 0], ["Mg", "9b", 0.0832, 0.9168, 0.4919], ["Mg", "9b", 0.1193, 0.8807, 0.8974], ["Mg", "9b", 0.1967, 0.8033, 0.1336], ["Mg", "18c", 0.0425, 0.3567, 0.3785], ["Ir", "3a", 0, 0, 0.2778], ["Al", "9b", 0.2028, 0.7972, 0.6217], ["Al", "9b", 0.2696, 0.7304, 0.3978], ["Al", "18c", 0.153, 0.486, 0.8634]], "relaxed_in": "r²SCAN", "before_relaxation": {"source": "a calculated one from the Alexandria database", "space_group": "R3m", "cell": {"a": 14.604, "c": 9.23}, "sites": [["Mg", "3a", 0, 0, 0], ["Mg", "9b", 0.0834, 0.9166, 0.4964], ["Mg", "9b", 0.1185, 0.8815, 0.8979], ["Mg", "9b", 0.1965, 0.8035, 0.1375], ["Mg", "18c", 0.0425, 0.356, 0.3824], ["Ir", "3a", 0, 0, 0.2806], ["Al", "9b", 0.2012, 0.7988, 0.6238], ["Al", "9b", 0.2694, 0.7306, 0.4], ["Al", "18c", 0.1535, 0.4864, 0.8661]]}}, "values": {"formation_energy_eV_per_atom": -0.063, "energy_above_hull_meV_per_atom": 53, "cohesive_energy_eV_per_atom": 2.74, "band_gap_eV": 0.0, "states_at_fermi_level_per_eV_per_atom": 0.32, "unenhanced_sommerfeld_coefficient_mJ_per_K2_per_mol_of_atoms": 0.76, "density_g_per_cm3": 2.7, "volume_Å3_per_atom": 19.2, "magnetic_order": "none", "formation_energy_with_spin_orbit_eV_per_atom": -0.061, "band_gap_with_spin_orbit_eV": 0.0, "states_at_fermi_level_with_spin_orbit_per_eV_per_atom": 0.32, "dimensions_of_bonding": 3, "is_polar": true, "nearest_neighbours_Å": {"Mg–Ir": 2.57, "Al–Al": 2.6, "Mg–Al": 2.85, "Mg–Mg": 2.92}, "neighbours": {"Mg1": "1 Ir at 2.57 Å, 12 Al (3 at 2.96, 6 at 3.18 and 3 at 3.29 Å) and 3 Mg at 3.13 Å", "Mg2": "1 Ir at 2.87 Å, 5 Al (2 at 2.91, 2 at 3.03 and 1 at 3.22 Å) and 6 Mg (2 at 2.99, 2 at 3.26 and 2 at 3.49 Å)", "Mg3": "6 Mg at 2.92 to 3.49 Å and 9 Al at 3.01 to 3.37 Å", "Mg4": "7 Mg at 2.92 to 3.04 Å and 5 Al (2 at 3.02 and 3 at 3.05 Å)", "Mg5": "5 Al at 2.85 to 3.05 Å and 8 Mg at 3.00 to 3.49 Å", "Ir": "4 Mg (1 at 2.57 and 3 at 2.87 Å) and 6 Al at 2.71 Å", "Al1": "3 Al (1 at 2.66 and 2 at 2.78 Å) and 9 Mg at 2.90 to 3.30 Å [distorted icosahedron]", "Al2": "3 Al (1 at 2.66 and 2 at 2.76 Å) and 8 Mg at 2.91 to 3.05 Å", "Al3": "3 Al (1 at 2.60, 1 at 2.61 and 1 at 2.78 Å), 1 Ir at 2.71 Å and 8 Mg at 2.85 to 3.37 Å"}, "lowest_mixture_of_other_formulas": [{"formula": "Mg3Al2", "space_group": "P4_132", "share_of_atoms": 0.776, "formation_energy_eV_per_atom": -0.018, "structure_is_from": "OQMD"}, {"formula": "IrAl3", "space_group": "P6_3/mmc", "share_of_atoms": 0.138, "formation_energy_eV_per_atom": -0.742, "structure_is_from": "the Materials Project"}, {"formula": "Mg", "share_of_atoms": 0.086}], "energy_above_that_mixture_meV_per_atom": 53}, "notes_on_the_results": {"notes": ["No moments survive from a start with parallel spins."]}, "run_times": {"relaxation_and_ground_state": ["The learned potential PET-MAD, first guess at the structure, which DFT may not use (29 atoms): 14 s on 4 vCPUs (AMD EPYC).", "r²SCAN single point, 2 runs (29 atoms): 28 s (4×4×4 k-mesh, light settings) and 71 s (3×3×3 k-mesh, spin-polarised) on 4 vCPUs (Intel Xeon).", "r²SCAN single point, 2 runs (29 atoms): 21 s (4×4×4 k-mesh, spin-polarised, light settings) and 31 s (6×6×6 k-mesh) on 16 vCPUs (Intel Xeon).", "r²SCAN relaxation (29 atoms, 80 k-points, 5 steps): 15 s on 16 vCPUs (Intel Xeon).", "r²SCAN single point with band energies (29 atoms, 5×5×5 k-mesh, bands at 66 k-points): 58 s on 16 vCPUs (Intel Xeon).", "r²SCAN single point with density of states (29 atoms, 32 k-points, 256-point k-mesh for the density of states): 25 s on 16 vCPUs (Intel Xeon).", "r²SCAN+SOC single point with density of states (29 atoms, 32 k-points, 256-point k-mesh for the density of states): 1.8 min on 16 vCPUs (AMD EPYC).", "Together these used 76 vCPU-minutes."]}}